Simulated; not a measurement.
{"material": "amorphous Ge₄₁Se₅₉", "nominal_atomic_percent": {"Ge": 41.0, "Se": 59.0}, "how_its_cells_were_made": "A learned potential (a NEP) cooled 6 melts of about 100 atoms (starting temperature 1200 K) at 0.7 K/ps, under 0.3 GPa, and another, PET-MAD, annealed them. VASP, in r²SCAN+rVV10 without spin, then relaxed each glass's atoms and volume at 0 K. The melts were cooled under a load, which was chosen to bring six trial glasses near their measured densities. So fast a quench leaves more disorder than a real glass has, and the composition may really crystallise or unmix.", "cell": "Number 3 of 6. One cell's values scatter about the glass's.", "atoms_in_the_cell": {"Ge": 41, "Se": 59}, "structure": {"method": "A learned potential's quench, last relaxed in r²SCAN+rVV10 by our DFT code.", "cubic_cell_side_angstrom": 14.125, "positions_angstrom": {"Ge": [[5.37, 11.93, 3.51], [7.34, 10.38, 6.3], [0.36, 0.52, 7.49], [4.62, 3.5, 6.77], [13.38, 7.83, 10.13], [6.56, 12.03, 9.53], [7.94, 6.66, 6.67], [5.05, 6.53, 7.98], [11.79, 12.64, 11.45], [4.14, 8.37, 2.09], [3.37, 2.77, 0.65], [11.08, 7.94, 2.25], [5.12, 11.43, 14.02], [0.67, 10.14, 12.18], [6.62, 9.42, 9.95], [13.59, 4.41, 12.19], [1.13, 4.86, 8.82], [7.28, 8.33, 13.2], [14.05, 8.35, 4.93], [2.93, 8.85, 11.78], [5.86, 0.9, 13.39], [11.31, 6.09, 5.02], [13.22, 10.31, 1.79], [3.95, 9.06, 5.58], [4.31, 6.2, 13.8], [2.16, 10.47, 2.74], [6.64, 0.46, 6.38], [11.71, 4.69, 10.39], [1.9, 1.95, 5.21], [11.69, 11.7, 6.12], [13.64, 11.17, 8.87], [9.92, 2.94, 4.59], [10.22, 6.84, 12.4], [10.34, 0.83, 8.63], [0.13, 1.54, 2.14], [6.85, 1.39, 3.04], [13.53, 1.68, 9.49], [7.39, 0.93, 10.14], [11.91, 0.75, 0.48], [12.06, 4.33, 1.24], [8.63, 13.54, 5.09]], "Se": [[6.29, 9.6, 0.9], [11.33, 11.11, 8.58], [5.07, 6.07, 1.87], [5.64, 7.09, 12.02], [5.26, 14.07, 9.93], [2.47, 7.57, 4.55], [8.68, 14.08, 2.71], [10.74, 0.01, 6.13], [12.6, 9.19, 11.89], [8.99, 11.17, 4.81], [6.21, 8.89, 4.75], [0.86, 6.26, 11.04], [10.42, 4.96, 2.94], [3.71, 4.19, 12.8], [3.72, 12.36, 1.62], [4.06, 11.07, 11.98], [3.31, 11.31, 4.94], [8.65, 6.85, 0.25], [12.36, 6.14, 13.83], [8.42, 9.49, 8.16], [0.09, 0.9, 13.99], [5.59, 5.7, 5.81], [0.17, 12.32, 6.86], [0.45, 12.25, 10.79], [8.76, 13.08, 10.0], [7.13, 6.16, 9.01], [0.62, 9.08, 8.62], [5.93, 12.15, 7.09], [9.85, 4.78, 6.44], [0.08, 3.92, 2.22], [4.13, 8.77, 7.96], [8.33, 2.29, 8.46], [8.41, 9.7, 11.68], [2.72, 0.79, 7.14], [2.61, 7.91, 0.01], [7.41, 3.08, 4.57], [13.75, 8.03, 2.39], [0.07, 11.61, 3.49], [3.56, 0.84, 13.12], [9.53, 4.7, 11.3], [12.13, 0.94, 11.24], [11.66, 6.72, 9.04], [2.08, 0.72, 3.17], [3.72, 4.8, 8.98], [13.58, 5.87, 5.4], [7.39, 2.2, 12.12], [10.65, 8.3, 4.77], [6.1, 2.54, 1.1], [1.29, 2.82, 10.31], [6.93, 12.93, 13.72], [5.13, 0.27, 4.29], [0.52, 11.28, 0.15], [11.98, 3.18, 8.44], [13.72, 1.96, 5.74], [10.83, 2.79, 14.06], [10.92, 10.31, 1.52], [10.75, 13.11, 13.67], [12.17, 0.68, 2.85], [2.93, 4.01, 5.05]]}}, "density": {"method": "The volume that VASP's r²SCAN+rVV10 gave after the learned potential's quench.", "known_error": "It was about 4% under the measured density in 32 chalcogenide glasses and films.", "g_per_cm3": 4.5}, "thermal_conductivity": {"method": "Calculated by the harmonic theory of Allen and Feldman, in r²SCAN+rVV10 without spin, by our plane-wave PAW DFT code. That relaxed the cell's atoms again at its volume, to 0.003 eV/Å, and found its force constants by perturbation theory, at 300 eV and Γ. They were interpolated to 4×4×4 wavevectors, with the long-ranged forces of the Born charges. A mode's diffusivity sums its couplings to the others by the heat flux, and we gave that sum's delta function a Gaussian's standard deviation of 0.41 meV, which is four spacings of the lower half of the modes. The modes have Bose–Einstein statistics, and the structure is frozen at every temperature. Anharmonicity, the long free paths of sound waves, any electrons' heat and a film's interfaces are left out.", "known_error": "It usually reads low, and it failed its check on changes. For about 35 chalcogenide glasses and films at room temperature, it gave a median of about 0.75 of the measured value, and 0.6 to 1.15 for eight in ten. Most bulk selenides read about 0.7, as did Ge₂Sb₂Te₅, the best-measured film, while one laboratory's films and two Te-rich glasses mostly read high. It followed the changes among bulk Ge–Ga–Se glasses, but among like tellurides it did worse than assuming none. Other temperatures are unchecked, and many such glasses soften or crystallise below 600 K.", "at_300_k_w_per_m_k": 0.166, "along_x_y_and_z_at_300_k_w_per_m_k": [0.145, 0.183, 0.169], "by_temperature_w_per_m_k": {"100 K": 0.147, "150 K": 0.157, "200 K": 0.162, "250 K": 0.164, "300 K": 0.166, "400 K": 0.167, "500 K": 0.168, "600 K": 0.168}}, "dielectric_response": {"method": "Perturbation theory in r²SCAN+rVV10 by our DFT code, on one shifted k-point, with the ions' part from the harmonic modes at Γ. One soft mode can dominate that part in a cell.", "known_error": "These weren't checked against measurements, and defect levels in a quenched cell's gap can inflate them. In 99 chalcogenide cells the electronic constant was a median 6% above that of a method in VASP, and the static one 9%.", "electronic_dielectric_constant": 8.05, "static_dielectric_constant": 13.9, "mean_born_charges_e": {"Ge": 2.29, "Se": -1.59}}, "run_times": ["r²SCAN+rVV10 relaxation, perturbation theory with a field and Allen–Feldman sums in our DFT code (100 atoms): 898 s on 16 vCPUs (AMD EPYC)."]}